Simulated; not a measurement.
{"formula": "MgCoPdO4", "space_group": "Imma", "property": "refractive index and optical absorption", "method": {"name": "r²SCAN+U by independent particles, moved to HSE06's gap, without excitons, local fields, phonons or spin–orbit coupling", "program": "dft", "known_error": "We have no test on magnets, and in our tests on 54 other crystals with direct gaps over 1.2 eV, it missed the refractive index measured below the gap by 3% on average."}, "notes": ["HSE06 can hold up moments and open a false gap in a compound that is really a metal, as many with one d electron or a mixed valence are.", "The onsets share the error of HSE06's gap. In our tests on 44 magnetic insulators of 3d metals, HSE06 missed the measured gap, mostly an edge of absorption, by 0.7 eV on average, and was usually too wide.", "The remaining notes are on the crystal's structure and ground state.", "In our tests on oxides, the gap in r²SCAN with a U missed measured ones by 0.5 eV on average, and was about as often too wide as too narrow.", "r²SCAN+U can choose the wrong magnetic order, or give one to a crystal that really has none."], "caution": "Some of these results are doubtful; see the notes after them.", "structure": {"cell": {"a": 5.886, "b": 6.019, "c": 8.754}, "sites": [["Mg", "4e", 0, 0.25, 0.6429], ["Co", "4c", 0.25, 0.25, 0.25], ["Pd", "4a", 0, 0, 0], ["O", "8h", 0, 0.0167, 0.229], ["O", "8i", 0.2288, 0.25, -0.0001]], "relaxed_in": "r²SCAN+U (U = 2.3 eV on Co)", "starting_structure": "a calculated one from the Alexandria database"}, "values": {"refractive_index_at_long_wavelengths": 2.41, "electronic_permittivity": 5.82, "refractive_index_at_589_nm": 2.86, "refractive_index_at_589_nm_by_polarisation": {"along a": 2.65, "along b": 2.85, "along c": 3.07}, "birefringence_at_long_wavelengths": 0.202, "birefringence_at_589_nm": 0.416, "abbe_number": null, "onset_of_direct_absorption_at_1_per_μm_eV": 1.93, "onset_above_band_gap_eV": 0.63, "onset_of_direct_absorption_at_10_per_μm_eV": 2.33, "direct_absorption_at_589_nm_per_μm": 6.3, "efficiency_of_an_ideal_solar_cell_0.5_μm_thick_by_direct_absorption_percent": 15.4}, "ground_state": {"method": "r²SCAN+U", "program": "dft", "energy_above_hull_meV_per_atom": 70, "magnetic_order": "antiferromagnetic"}, "notes_on_the_results": {"notes": ["Every transition is moved up by 1.01 eV, which makes the least direct gap 1.30 eV, as in HSE06. That is also its band gap.", "The transition across r²SCAN+U's least direct gap is forbidden or nearly so: its Kane energy 2|p|²/m is under 0.01 eV. No transition at that point up to 3.0 eV higher has a mean Kane energy of 1 eV.", "Direct absorption that is under 1 per μm, but can still matter in a thick piece, begins at the least direct gap of 1.30 eV.", "Some polarisation reaches 1 per μm at 1.89 eV, and at 1.99 eV all of them do, a spread of 0.11 eV. By axis, it is first reached at 1.97 eV along a, 1.99 eV along b and 1.89 eV along c.", "Up to 8 eV, the mean ε₂, smoothed by 0.1 eV, has peaks of 6.0 at 4.8 eV, 6.7 at 5.7 eV and 7.0 at 6.4 eV.", "Light of 589 nm lies above the direct gap, so the index there is the real part of a complex one, which we haven't tested and which can change fast with the wavelength. The mean index doesn't rise from 656 nm to 486, where it is 2.75 and 2.59, so it has no Abbe number.", "Sunlight (AM1.5G) offers 35.8 mA/cm² above the band gap of 1.30 eV, of which a film 500 nm thick on a mirror, with no reflection at its front, absorbs 17.1. With only the radiative loss of a perfect absorber with that gap, a film's efficiency would be 15.4%. That is as uncertain as the absorption near the edge.", "The shift exceeds the gap that it corrects, so the strength of the absorption near the edge is uncertain. Where that absorption is strong, the index is uncertain too, even at long wavelengths. In a magnet one shift for all transitions is crude, and those within an ion's own shell, which colour many such crystals, are missing."]}, "run_times": {"this_property": ["HSE06 single point with band energies (28 atoms, 24 k-points, bands at 5 k-points, spin-polarised): 1.9 min on 16 vCPUs (AMD EPYC).", "r²SCAN+U single point with independent-particle optics (28 atoms, 144 k-points, 72-point k-mesh for the optics, 251 bands, k·p interpolation between the k-points, spin-polarised): 2.8 min on 16 vCPUs (AMD EPYC).", "r²SCAN+U single point with independent-particle optics (28 atoms, 144 k-points, 1 k-point for the optics, 72 empty bands, spin-polarised): 91 s on 16 vCPUs (AMD EPYC).", "Together these used 99 vCPU-minutes."]}}